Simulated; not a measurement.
{"formula": "Sr2AuSn3", "space_group": "Fmmm", "property": "optical response and colour of a metal", "method": {"name": "r²SCAN", "program": "dft", "known_error": "In our tests on 21 metals, its reflectance near 633 nm missed the measured one by 4 percentage points in the median, but by 19 to 28 in copper, TiN and AuAl₂, and in an earlier test by 38 in VN."}, "notes": ["The spectrum is that of independent particles, without local fields or spin–orbit coupling. The free electrons' damping isn't calculated, but taken as 0.1 eV. The transitions between bands are smeared by 0.1 eV, and their lifetimes, which would smooth peaks and dips, are left out.", "A reflectance is a flat surface's at normal incidence, and the colour is that of its mirror reflection in daylight. They and ε are means over polarisations. The film is free-standing and has that mean ε, and the sunlight is AM1.5G. The sphere is far smaller than the wavelength, and a value for a range is a mean over photon energy. The dip is the lowest clear local minimum from 390 to 750 nm, and its place is only rough.", "The lowest plasmon is taken as the first energy at which ε₁ rises through zero with an ε₂ under 2, or under 5 if that zero is sharp. The strongest peak of energy loss can lie far higher. Over 8 eV ε₁ often grazes zero, so the plasmon can be many eV wide, and another zero could have counted. Its energy hasn't been tested against measurement."], "values": {"unscreened_plasma_energy_of_free_electrons_eV": 2.1, "least_unscreened_plasma_energy_over_polarisations_eV": 1.41, "polarisation_of_plasmon_and_onset": "along b", "lowest_plasmon_eV": 11.35, "interband_onset_eV": null, "reflectance_percent": {"450 nm": 45, "550 nm": 48, "633 nm": 49, "650 nm": 49}, "permittivity_at_633_nm": {"ε1": 3.8, "ε2": 25}, "dip_in_reflectance": {"wavelength_nm": 430, "reflectance_percent": 44}, "interband_ε2": {"0.5 eV": 25, "0.75 eV": 24, "1 eV": 19, "1.25 eV": 15, "1.5 eV": 15, "2 eV": 24, "3 eV": 13, "5 eV": 5.0}, "colour_CIELAB": {"L*": 75, "a*": 0, "b*": 3, "C*": 3}, "sunlight_absorbed_by_an_opaque_piece_percent": 53, "daylight_through_a_10_nm_film_percent": 25, "width_of_hyperbolic_range_eV": 0.0, "absorption_of_a_small_sphere_in_water_um2_per_um3": {"400 to 700 nm": 13, "700 to 1350 nm": 5.9}, "mean_interband_ε2_from_800_to_2500_nm": 19}, "structure": {"cell": {"a": 9.539, "b": 9.454, "c": 16.36}, "sites": [["Sr", "8f", 0.25, 0.25, 0.25], ["Sr", "8g", 0.2483, 0, 0], ["Au", "8i", 0, 0, 0.3335], ["Sn", "8i", 0, 0, 0.1712], ["Sn", "16m", 0, 0.2429, 0.4146]], "relaxed_in": "r²SCAN", "starting_structure": "a calculated one from the Alexandria database"}, "ground_state": {"method": "r²SCAN", "program": "dft", "energy_above_hull_meV_per_atom": 31, "magnetic_order": "none"}, "notes_on_the_results": {"notes": ["The free electrons' plasma energy is 2.10 eV (1.4 along a, 2.4 along b and 2.3 along c). The plasmon is given for light polarised along b, where the crystal conducts best. That polarisation's ε₁ first rises through zero at 0.45 eV, but with an ε₂ of 31 that is too damped to count as a plasmon. The lowest zero that is sharp, or has little loss, is the plasmon at 11.35 eV.", "Up to 8 eV, the mean ε₂ of the transitions between bands has a local peak of 25 at 1.9 eV. For light polarised along b, the ε₂ of the transitions between bands is already over 1 at 0.3 eV, the lowest energy that is looked at, so no onset is given. A clear window, in which it stays under 1 just above the plasmon, is looked for only where the plasmon lies under 5 eV.", "At 633 nm, by axis, ε is 4.9 + 5.5i along a, 3.3 + 33i along b and 3.2 + 36i along c. Depending on the polarisation, it reflects 26% along a, 60% along b and 62% along c, a contrast of 36 points.", "The absorption of a small sphere of it in water has no strong, clear peak between 0.5 and 5 eV, but rises to 102 μm² per μm³ by 5 eV. The sphere's plasmon needs ε₁ near −3.5 and a small ε₂.", "From 2.01 eV to 6.00 eV, ε₁ is negative for one polarisation and positive for another, and that is the widest of several such stretches. But to count as hyperbolic it has to be larger in size than ε₂ in both, and no such range is 0.05 eV wide. Within that stretch it comes nearest at 3.87 eV, where ε is 3.8 + 7.3i along a, −4.9 + 9.6i along b and −5.0 + 9.6i along c."]}, "run_times": {"this_property": ["r²SCAN single point with independent-particle optics (12 atoms, 192 k-points, 48-point k-mesh for the optics, 204 bands, k·p interpolation between the k-points): 2.4 min on 4 vCPUs (AMD EPYC)."]}}